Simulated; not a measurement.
{"property": "binding energies and charge levels of a defect pair", "host": "β-Ga₂O₃", "formula": "Ga2O3", "space_group": "C2/m", "defect": "C on a site of O next to Si on a site of Ga", "symbol": "C_O–Si_Ga", "method": "The defects' values and the gaps are calculated by DFT, and not measured. The main ones are the hybrid HSE06's, with PBE0's and r²SCAN's beside them where those were obtained. The program is the DFT code, a plane-wave PAW code, at 420 eV, with one mean-value k-point in each supercell. In every functional the cell is held at r²SCAN's lattice, and the host's sites and the distances between them are r²SCAN's. At each charge r²SCAN relaxed many starts in the small cell (sites, bonds made or broken, spins and random moves), and the best of those in the main cell. HSE06 then relaxed the best few at the charges that might be stable, with further starts where a carrier might settle on one atom. PBE0, whose gap is wider, relaxed HSE06's lowest states again. Charged cells have Kumagai and Oba's correction (Phys. Rev. B 89, 195205), by our own code, with the static permittivity. Band edges are the perfect crystal's in the same functional, a hybrid's from a coarse mesh plus r²SCAN's change to a fine one, and they aren't shifted to the measured gap. As a check of the size, r²SCAN's lowest structures were relaxed again in the large cell. There is no spin–orbit coupling, dispersion term or vibrational energy. Each run's spin is collinear and fixed. Open shells with no net spin were tried only on dangling bonds in a covalent crystal, or where some moments had turned over by themselves. Holes on separate anions were mostly tried only with parallel spins, so their net spin is undecided.", "known_error": "Against 60 measured levels of pairs, most of them in Si and none a deep one in an oxide, this method's HSE06 missed by 0.09 eV on average and by at most 0.42, so close levels or spins may be in the wrong order, and 14 of the 60 came out metastable or at or beyond a band's edge. Against 18 measured binding energies HSE06 missed by 0.21 eV on average and by at most 0.74, nearly always binding too strongly. Other functionals' values weren't checked against measurements. Levels in wide-gap oxides and nitrides are probably less sure, since they move with the share of exact exchange. The large cell moved about 95% of r²SCAN's levels and bindings by 0.09 eV or less, though it tends to move a layered host's further. Searching 61 defects again, with three times the random moves, found a lower state in HSE06 for 5 of them, by 0.2 to 0.5 eV, and at 7 of 183 stable charges.", "definitions": "The two parts are nearest neighbours of their kinds of site, and an interstitial lies beside its partner or on an atom beside it. A binding energy is the separate parts' energy less the pair's, so it's positive where they attract. At a fixed charge the parts share it in the cheapest way that their counted states allow, which may leave a hole (h⁺) or an electron (e⁻) to the crystal. At a given Fermi level each has its own stable charge, and electrons come and go at that level. A neutral defect is the lowest of its neutral state and its charged ones with their carriers given to the crystal, at the band's edge or self-trapped. Each charge has the lowest sites, shape and spin that were found for it, so a level may join states on unlike sites. Levels are thermodynamic. Stable charges, structures and unlabelled values are HSE06's. A level at or just beyond an edge is of a localised state, and may lie inside the real gap, above all where HSE06's is too narrow. Another functional's values are for the same charges, from its own valence band, and may lie outside its own gap. They're left out where no such state was obtained in it, or its lowest isn't counted. A state isn't counted if a carrier has over 30% of its weight spread on the far half of the atoms, so shallow, hydrogen-like levels are missing, and such a donor or acceptor shows as charged across the gap. Nor is one in which the host breaks down at an extreme charge, by joining its anions with more holes than the parts bring or by further atoms leaving their sites, though most that have a milder charge's shape do count, as do most pairs with v_O at +2. Such states weren't searched in full. A state's energy is its cell's less the perfect cell's, with its electrons exchanged at the valence band's top and no reservoir for its atoms. Its nearest atoms are in Å from its middle. An atom's moment is the spin in its share of the cell, which can be a neighbour's dangling bond's. A small v is a vacancy.", "notes_with_values_in_HSE06_unless_they_name_another_method": ["Some of these results are doubtful; see the notes after them."], "band_gap_eV": {"HSE06": 4.18, "PBE0": 4.9, "r2SCAN": 3.03}, "binding_energies": {"at_fixed_charge": [{"reaction": "C_O(+4) + Si_Ga(+1) → C_O–Si_Ga(+5)", "binding_eV": {"HSE06": -0.89, "PBE0": -0.9, "r2SCAN": -0.94, "r2SCAN_in_the_large_cell": -0.89}}, {"reaction": "C_O(0) + Si_Ga(+1) → C_O–Si_Ga(+1)", "binding_eV": {"HSE06": -0.15, "PBE0": -0.15, "r2SCAN": -0.15, "r2SCAN_in_the_large_cell": -0.12}}, {"reaction": "C_O(-1) + Si_Ga(+1) → C_O–Si_Ga(0)", "binding_eV": {"HSE06": 0.53, "PBE0": 0.52, "r2SCAN": 0.51, "r2SCAN_in_the_large_cell": 0.52}}, {"reaction": "C_O(-2) + Si_Ga(+1) → C_O–Si_Ga(-1)", "binding_eV": {"HSE06": 0.9, "PBE0": 0.9, "r2SCAN": 0.9, "r2SCAN_in_the_large_cell": 0.89}}], "by_fermi_level_in_HSE06": [{"fermi_level": "the host's own trapped hole's", "reaction": "C_O(+5) + Si_Ga(+1) + e⁻ → C_O–Si_Ga(+5)", "doubt": "Undecided, since in HSE06 it would move by -1.0 eV with the rearranged states that aren't counted.", "binding_eV": {"HSE06": -1.18}}, {"fermi_level": "mid-gap", "reaction": "C_O(+4) + Si_Ga(+1) → C_O–Si_Ga(+5)", "binding_eV": {"HSE06": -0.89}}, {"fermi_level": "the conduction band's bottom", "reaction": "C_O(-2) + Si_Ga(+1) → C_O–Si_Ga(-1)", "binding_eV": {"HSE06": 0.9}}], "between_neutral_defects_in_HSE06": {"binding_eV": {"HSE06": 1.02}, "with_their_carriers_in_the_crystal": ["Si_Ga(+1)"]}, "further_apart_in_r2SCAN": {"charge": -1, "about": "Some pairings beyond nearest neighbours, on the nearest pair's kinds of site, each relaxed once at its spin, with no search. A negative energy means that it's bound more strongly.", "pairings": [{"sites_apart_Å": 3.4, "energy_above_the_nearest_pair_eV": {"r2SCAN": 0.02}}, {"sites_apart_Å": 3.57, "energy_above_the_nearest_pair_eV": {"r2SCAN": 0.16}}, {"sites_apart_Å": 4.23, "energy_above_the_nearest_pair_eV": {"r2SCAN": 0.0}}, {"sites_apart_Å": 4.34, "energy_above_the_nearest_pair_eV": {"r2SCAN": -0.04}}, {"sites_apart_Å": 4.41, "energy_above_the_nearest_pair_eV": {"r2SCAN": 0.17}}, {"sites_apart_Å": 4.41, "energy_above_the_nearest_pair_eV": {"r2SCAN": 0.2}}]}}, "stable_charges_in_HSE06": [5, 1, 0, -1], "charge_transition_levels": [{"transition": "(+5/+1)", "above_valence_band_eV": {"HSE06": 2.11, "PBE0": 2.5, "r2SCAN": 1.14, "r2SCAN_in_the_large_cell": 1.15}, "below_conduction_band_in_HSE06_eV": 2.07}, {"transition": "(+1/0)", "above_valence_band_eV": {"HSE06": 3.01, "PBE0": 3.39, "r2SCAN": 1.94, "r2SCAN_in_the_large_cell": 1.99}, "below_conduction_band_in_HSE06_eV": 1.17}, {"transition": "(0/-1)", "above_valence_band_eV": {"HSE06": 3.59, "PBE0": 3.99, "r2SCAN": 2.85, "r2SCAN_in_the_large_cell": 2.86}, "below_conduction_band_in_HSE06_eV": 0.6}], "levels_of_metastable_charges_between": [{"transition": "(+5/+4)", "above_valence_band_eV": {"HSE06": 2.71, "r2SCAN": 1.65}, "below_conduction_band_in_HSE06_eV": 1.47}, {"transition": "(+4/+3)", "above_valence_band_eV": {"HSE06": 1.96, "r2SCAN": 0.96}, "below_conduction_band_in_HSE06_eV": 2.22}, {"transition": "(+3/+2)", "above_valence_band_eV": {"HSE06": 2.22, "r2SCAN": 1.28}, "below_conduction_band_in_HSE06_eV": 1.96}, {"transition": "(+2/+1)", "above_valence_band_eV": {"HSE06": 1.55, "r2SCAN": 0.69}, "below_conduction_band_in_HSE06_eV": 2.63}], "parts_alone": {"C_O": {"stable_charges_in_HSE06": [5, 4, 0, -1, -2], "charge_transition_levels": [{"transition": "(+5/+4)", "above_valence_band_eV": {"HSE06": 0.52, "PBE0": 0.91, "r2SCAN": -0.32, "r2SCAN_in_the_large_cell": -0.35}, "below_conduction_band_in_HSE06_eV": 3.66}, {"transition": "(+4/0)", "above_valence_band_eV": {"HSE06": 2.3, "PBE0": 2.68, "r2SCAN": 1.34, "r2SCAN_in_the_large_cell": 1.34}, "below_conduction_band_in_HSE06_eV": 1.89}, {"transition": "(0/-1)", "above_valence_band_eV": {"HSE06": 3.69, "PBE0": 4.07, "r2SCAN": 2.6, "r2SCAN_in_the_large_cell": 2.63}, "below_conduction_band_in_HSE06_eV": 0.49}, {"transition": "(-1/-2)", "above_valence_band_eV": {"HSE06": 3.96, "PBE0": 4.36, "r2SCAN": 3.24, "r2SCAN_in_the_large_cell": 3.24}, "below_conduction_band_in_HSE06_eV": 0.22}], "levels_of_metastable_charges_between": [{"transition": "(+4/+3)", "above_valence_band_eV": {"HSE06": 2.46, "PBE0": 2.84, "r2SCAN": 1.39, "r2SCAN_in_the_large_cell": 1.42}, "below_conduction_band_in_HSE06_eV": 1.73}, {"transition": "(+3/+2)", "above_valence_band_eV": {"HSE06": 2.19, "PBE0": 2.58, "r2SCAN": 1.23, "r2SCAN_in_the_large_cell": 1.21}, "below_conduction_band_in_HSE06_eV": 1.99}, {"transition": "(+2/+1)", "above_valence_band_eV": {"HSE06": 2.64, "PBE0": 3.03, "r2SCAN": 1.64, "r2SCAN_in_the_large_cell": 1.64}, "below_conduction_band_in_HSE06_eV": 1.54}, {"transition": "(+1/0)", "above_valence_band_eV": {"HSE06": 1.9, "PBE0": 2.29, "r2SCAN": 1.11, "r2SCAN_in_the_large_cell": 1.1}, "below_conduction_band_in_HSE06_eV": 2.28}]}, "Si_Ga": {"stable_charges_in_HSE06": [1], "charge_transition_levels": []}}, "states": [{"method": "HSE06", "charge": 5, "stable_for_fermi_levels_eV": [0.0, 2.11], "net_spin_μB": 0, "structure": "One C lies between the sites, with 2 O at 1.27 Å and 1 Ga at 1.96 Å. One Si lies between the sites, with 4 O at 1.62 to 1.73 Å. A 4-fold site of Ga is empty, 2.72 Å from the C and 1.11 Å from the Si. A 4-fold site of O is empty, 2.09 Å from the C and 2.95 Å from the Si. The two empty sites are 1.87 Å apart. Those two atoms are 3.68 Å apart. Of the host's other atoms, these have drawn together: Ga–Ga from 3.45 to 2.88 Å and Ga–Ga from 3.45 to 2.87 Å. Of the host's other atoms, these have drawn apart: Ga–O from 1.94 to 2.72 Å, Ga–O from 1.94 to 2.74 Å, Ga–O from 1.94 to 2.74 Å and Ga–O from 1.94 to 2.73 Å.", "energy_eV": {"HSE06": 3453.848}, "of_which_Kumagai_Oba_correction_eV": 3.157, "nearest_atoms": ["C -1.93 0.00 -0.41", "Si 1.74 -0.01 -0.65", "O -1.86 1.13 -0.99", "O -1.86 -1.13 -0.99", "O 0.68 -0.01 -1.87", "O 1.67 -1.40 0.18", "O 1.67 1.38 0.18", "O 3.47 0.00 -0.78", "Ga -3.03 0.00 1.22", "Ga -0.75 1.69 2.73", "Ga -0.74 -1.70 2.74", "O -1.02 0.00 3.60", "O -4.49 0.00 0.10"]}, {"method": "HSE06", "charge": 4, "stable_for_fermi_levels_eV": null, "net_spin_μB": 1, "structure": "One C lies between the sites, with 2 O at 1.36 to 1.39 Å and 1 Si at 1.90 Å. One Si lies 0.32 Å from a 4-fold site of Ga, with 3 O at 1.61 to 1.64 Å and 1 C at 1.90 Å. A 3-fold site of O is empty, 1.54 Å from the C and 2.06 Å from the Si. Those two atoms are 1.90 Å apart. Of the host's other atoms, these have drawn apart: Ga–O from 1.94 to 2.61 Å and Ga–O from 1.94 to 3.06 Å. Its largest moments, in μB, are 0.64 on C and 0.10 on O.", "energy_eV": {"HSE06": 3456.559}, "of_which_Kumagai_Oba_correction_eV": 2.07}, {"method": "HSE06", "charge": 3, "stable_for_fermi_levels_eV": null, "net_spin_μB": 0, "structure": "One O lies between the sites, with 1 C at 1.27 Å and 2 Ga at 2.02 to 2.42 Å. One C lies 0.94 Å from a 3-fold site of O, with 1 O at 1.27 Å, 1 Si at 1.91 Å and 1 Ga at 2.12 Å. One Si lies on a 4-fold site of Ga, with 3 O at 1.62 to 1.64 Å and 1 C at 1.91 Å. A 3-fold site of O is empty, 1.02 Å from the O, 2.20 Å from the C and 3.24 Å from the Si.", "energy_eV": {"HSE06": 3458.522}, "of_which_Kumagai_Oba_correction_eV": 1.215}, {"method": "HSE06", "charge": 2, "stable_for_fermi_levels_eV": null, "net_spin_μB": 1, "structure": "One C lies 0.83 Å from a 3-fold site of O, with 1 O at 1.40 Å, 1 Si at 1.84 Å and 1 Ga at 2.06 Å. One Si lies on a 4-fold site of Ga, with 3 O at 1.64 to 1.66 Å and 1 C at 1.84 Å. Those two atoms are 1.84 Å apart. Of the host's other atoms, these have drawn apart: O–Ga from 1.94 to 3.10 Å. Its largest moments, in μB, are 0.65 on C and 0.14 on O.", "energy_eV": {"HSE06": 3460.745}, "of_which_Kumagai_Oba_correction_eV": 0.515}, {"method": "HSE06", "charge": 1, "stable_for_fermi_levels_eV": [2.11, 3.01], "net_spin_μB": 0, "structure": "One C lies 0.58 Å from a 3-fold site of O, with 1 O at 1.58 Å, 1 Si at 1.85 Å and 2 Ga at 1.96 to 2.01 Å. One Si lies on a 4-fold site of Ga, with 3 O at 1.66 to 1.67 Å and 1 C at 1.85 Å. Those two atoms are 1.85 Å apart.", "energy_eV": {"HSE06": 3462.3}, "of_which_Kumagai_Oba_correction_eV": 0.127, "nearest_atoms": ["C 0.45 0.73 0.37", "Si -0.45 -0.73 -0.37", "O 0.12 0.79 1.91", "O -0.79 -0.65 -1.98", "O 0.42 -2.13 -0.19", "O -1.76 -0.79 0.67", "Ga -0.42 2.30 -0.42", "Ga 2.44 0.82 0.12"]}, {"method": "HSE06", "charge": 0, "stable_for_fermi_levels_eV": [3.01, 3.59], "net_spin_μB": 1, "structure": "One C lies on a 3-fold site of O, with 1 Si at 1.78 Å and 2 Ga at 1.90 to 1.94 Å. One Si lies on a 4-fold site of Ga, with 3 O at 1.67 to 1.68 Å and 1 C at 1.78 Å. Those two atoms are 1.78 Å apart. Its largest moments, in μB, are 0.79 on C.", "energy_eV": {"HSE06": 3465.311}, "of_which_Kumagai_Oba_correction_eV": 0, "nearest_atoms": ["C 0.49 0.72 0.16", "Si -0.49 -0.72 -0.16", "O 0.38 -2.12 0.08", "O -0.94 -0.72 -1.76", "O -1.75 -0.77 0.96", "Ga -0.48 2.32 -0.14", "Ga 2.41 0.84 0.42"]}, {"method": "HSE06", "charge": -1, "stable_for_fermi_levels_eV": [3.59, 4.18], "net_spin_μB": 0, "structure": "One C lies on a 4-fold site of O, with 1 Si at 1.77 Å and 3 Ga at 1.95 to 2.00 Å. One Si lies on a 4-fold site of Ga, with 3 O at 1.69 Å and 1 C at 1.77 Å. Those two atoms are 1.77 Å apart.", "energy_eV": {"HSE06": 3468.899}, "of_which_Kumagai_Oba_correction_eV": 0.173, "nearest_atoms": ["C -0.65 0.00 0.60", "Si 0.65 0.00 -0.60", "O 0.29 0.00 -2.25", "O 1.61 1.38 -0.42", "O 1.61 -1.38 -0.43", "Ga -2.46 0.00 -0.11", "Ga -0.84 1.43 1.98", "Ga -0.84 -1.44 1.98"]}], "search": {"charges_tried": [-3, -2, -1, 0, 1, 2, 3, 4, 5, 6, 7], "r2SCAN_relaxations_in_the_small_cell": 601, "r2SCAN_relaxations_in_the_main_cell": 55, "HSE06_relaxations": 24}, "host_crystal": {"lattice": "relaxed in r²SCAN", "primitive_cell_Å": ["0.0000 3.0389 0.0000", "-1.3883 0.0000 5.6397", "6.1273 -1.5195 0.0024"], "atoms_Å": ["Ga 0.7000 0.0000 1.6630", "Ga 4.0390 1.5195 3.9792", "Ga 3.9246 0.0000 1.0480", "Ga 0.8144 1.5195 4.5941", "O 1.1667 0.0000 3.4363", "O 3.5723 1.5195 2.2059", "O 2.0360 0.0000 0.3591", "O 2.7030 1.5195 5.2830", "O 5.0319 0.0000 4.2674", "O -0.2929 1.5195 1.3748"], "static_permittivity_in_r2SCAN_xx_yy_zz": [10.2, 10.4, 12.2], "supercells": {"small": {"atoms": 80, "nearest_image_Å": 9.5}, "main": {"atoms": 170, "nearest_image_Å": 12.6, "matrix": [[-2, -2, -1], [-4, 1, 0], [1, -1, -2]], "k_point": [0.23, -0.188, -0.083]}, "large": {"atoms": 340, "nearest_image_Å": 16.3}}}, "notes_on_the_results": {"notes_with_values_in_HSE06_unless_they_name_another_method": ["C_O–Si_Ga(+5) has a charge correction of 3.2 eV, so its energy is less sure.", "C_O–Si_Ga(+5) fits a point charge poorly, so its correction may be off by 0.2 eV, by a rough estimate.", "C_O–Si_Ga(+7) has a state in which atoms of the host have joined or left their sites, which isn't counted, whether the host or a guest holds the further holes. It would lie under the less positive charges for a Fermi level below 0.98 eV.", "C_O(+5) has a charge correction of 3.4 eV, so its energy is less sure.", "C_O(+5) fits a point charge poorly, so its correction may be off by 0.2 eV, by a rough estimate.", "C_O(+6) has a state in which atoms of the host have joined or left their sites, which isn't counted, whether the host or a guest holds the further holes. It would lie under the less positive charges for a Fermi level below 1.61 eV.", "In HSE06 the host traps a hole by itself, 0.24 eV from the band's edge, so a further one that a defect holds no more than 0.05 eV deeper isn't counted."]}, "run_times": ["search of many r²SCAN relaxations, four at a time, in the small cell, 15 runs (80 atoms): 671 to 1,864 s each on 16 vCPUs (AMD EPYC).", "r²SCAN relaxation, in the main cell, 62 runs: 52 to 373 s each on 8 vCPUs (AMD EPYC).", "HSE06 band edges, in the primitive cell (10 atoms): 16 s on 32 vCPUs (AMD EPYC).", "r²SCAN band edges, in the primitive cell, 2 runs (10 atoms): 4 to 44 s each on 32 vCPUs (AMD EPYC).", "HSE06 relaxation, in the main cell, 25 runs: 7 to 23 s each on one H100.", "r²SCAN relaxation, in the large cell: 58 s on 32 vCPUs (AMD EPYC).", "r²SCAN relaxation, in the large cell, 4 runs: 6 to 9 s each on one H100.", "PBE0 relaxation, in the main cell, 5 runs: 6 to 9 s each on one H100.", "PBE0 band edges, in the primitive cell (10 atoms): 13 s on 32 vCPUs (AMD EPYC)."]}